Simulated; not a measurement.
{"formula": "RhAg4Zn5", "space_group": "P4/mmm", "property": "optical response and colour of a metal", "method": {"name": "r²SCAN", "program": "dft", "known_error": "In our tests on 21 metals, its reflectance near 633 nm missed the measured one by 4 percentage points in the median, but by 19 to 28 in copper, TiN and AuAl₂, and in an earlier test by 38 in VN."}, "notes": ["The spectrum is that of independent particles, without local fields or spin–orbit coupling. The free electrons' damping isn't calculated, but taken as 0.1 eV. The transitions between bands are smeared by 0.1 eV, and their lifetimes, which would smooth peaks and dips, are left out.", "A reflectance is a flat surface's at normal incidence, and the colour is that of its mirror reflection in daylight. They and ε are means over polarisations. The film is free-standing and has that mean ε, and the sunlight is AM1.5G. The sphere is far smaller than the wavelength, and a value for a range is a mean over photon energy.", "r²SCAN puts the filled d bands of Ag too high, so any transitions from them begin too low, in a true metal by some tenths of an eV.", "The lowest plasmon is taken as the first energy at which ε₁ rises through zero with an ε₂ under 2, or under 5 if that zero is sharp. The strongest peak of energy loss can lie far higher. Over 8 eV ε₁ often grazes zero, so the plasmon can be many eV wide, and another zero could have counted. Its energy hasn't been tested against measurement."], "structure": {"cell": {"a": 3.011, "c": 16.62}, "sites": [["Rh", "1a", 0, 0, 0], ["Ag", "2g", 0, 0, 0.1905], ["Ag", "2g", 0, 0, 0.3981], ["Zn", "1d", 0.5, 0.5, 0.5], ["Zn", "2h", 0.5, 0.5, 0.0865], ["Zn", "2h", 0.5, 0.5, 0.2943]], "relaxed_in": "r²SCAN", "starting_structure": "a calculated one from the Alexandria database"}, "values": {"unscreened_plasma_energy_of_free_electrons_eV": 7.3, "least_unscreened_plasma_energy_over_polarisations_eV": 6.82, "polarisation_of_plasmon_and_onset": "none, as they are those of the mean ε", "lowest_plasmon_eV": 10.67, "interband_onset_eV": null, "reflectance_percent": {"450 nm": 56, "550 nm": 70, "633 nm": 80, "650 nm": 81}, "permittivity_at_633_nm": {"ε1": -15, "ε2": 8.4}, "interband_ε2": {"0.5 eV": 75, "0.75 eV": 48, "1 eV": 32, "1.25 eV": 19, "1.5 eV": 14, "2 eV": 7.5, "3 eV": 8.4, "5 eV": 4.3}, "plasmonic_quality_−ε1/ε2_at_633_nm": 1.8, "colour_CIELAB": {"L*": 87, "a*": 3, "b*": 13, "C*": 13}, "sunlight_absorbed_by_an_opaque_piece_percent": 22, "daylight_through_a_10_nm_film_percent": 39, "width_of_hyperbolic_range_eV": 0.0, "absorption_of_a_small_sphere_in_water_um2_per_um3": {"400 to 700 nm": 25, "700 to 1350 nm": 2.2}, "mean_interband_ε2_from_800_to_2500_nm": 34}, "ground_state": {"method": "r²SCAN", "program": "dft", "energy_above_hull_meV_per_atom": 42, "magnetic_order": "none"}, "notes_on_the_results": {"notes": ["The free electrons' plasma energy is 7.30 eV (7.5 across c and 6.8 along c). The mean ε₁ first rises through zero at 7.76 eV, but with an ε₂ of 2.8 that is too damped to count as a plasmon. With such a loss a zero counts only if its width is under a fifth of its energy, and this one's width is more than that energy. The lowest zero that is sharp, or has little loss, is the plasmon at 10.67 eV.", "The mean ε₂ of the transitions between bands is already over 1 at 0.3 eV, the lowest energy that is looked at, so no onset is given. A clear window, in which it stays under 1 just above the plasmon, is looked for only where the plasmon lies under 5 eV.", "At 633 nm, depending on the polarisation, it reflects 81% across c and 77% along c, a contrast of 4 points.", "The absorption of a small sphere of it in water has no strong, clear peak between 0.5 and 5 eV, but rises to 108 μm² per μm³ by 5 eV. The sphere's plasmon needs ε₁ near −3.5 and a small ε₂.", "From 7.62 eV to 8 eV, the highest that is looked at, ε₁ is negative for one polarisation and positive for another. But to count as hyperbolic it has to be larger in size than ε₂ in both, and no such range is 0.05 eV wide. Within that stretch it comes nearest at 7.69 eV, where ε is −0.12 + 2.9i across c and 0.11 + 2.5i along c."]}, "run_times": {"this_property": ["r²SCAN single point with independent-particle optics (10 atoms, 392 k-points, 131 bands, k·p interpolation between the k-points): 1.9 min on 4 vCPUs (AMD EPYC)."]}}